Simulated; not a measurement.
{"formula": "Y2PdZn", "space_group": "P4/mmm", "property": "plasma frequency and Fermi velocity", "method": {"name": "r²SCAN", "program": "The DFT code and BoltzTraP2 26.3.1", "known_error": "In our tests on 28 metals, its plasma frequencies missed the measured ones by 13% in the median and were mostly too high, most of all in the magnets Fe and FeSn, at 1.7 and 2.6 times the measured."}, "notes": ["BoltzTraP2 interpolated the bands from 525 irreducible k-points. The sums over the Fermi surface are at 300 K, without spin–orbit coupling. The plasma frequency is Drude's, unscreened. All electrons are taken to have one mean free path λ, which isn't calculated. Correlations that make electrons heavier are left out."], "caution": "The crystal's structure or ground state is in some doubt; see the notes after the results.", "structure": {"cell": {"a": 3.54, "c": 7.015}, "sites": [["Y", "2g", 0, 0, 0.2446], ["Pd", "1c", 0.5, 0.5, 0], ["Zn", "1d", 0.5, 0.5, 0.5]], "relaxed_in": "r²SCAN", "starting_structure": "a calculated one from the Alexandria database"}, "values": {"plasma_frequency_eV": 4.42, "rms_fermi_velocity_1e5_m_per_s": 5.48, "resistivity_times_mean_free_path_1e-16_ohm_m2": 14.0, "lowest_plasma_frequency_eV": 4.12, "highest_plasma_frequency_eV": 4.57, "resistivity_times_mean_free_path_along_best_axis_1e-16_ohm_m2": 13.2, "resistivity_times_mean_free_path_along_worst_axis_1e-16_ohm_m2": 16.1}, "ground_state": {"method": "r²SCAN", "program": "dft", "energy_above_hull_meV_per_atom": 11, "magnetic_order": "none"}, "notes_on_the_results": {"notes": ["The plasma frequency is 4.57 eV in the ab plane and 4.12 along c, with a root mean square of 4.42. On their own k-mesh, these sums have 0.55 states per eV and atom at the Fermi level.", "The resistivity times λ is 13.2 × 10⁻¹⁶ Ω m² in the ab plane and 16.1 along c, with a harmonic mean of 14.0.", "The remaining notes are on the crystal's structure and ground state.", "Learned potentials relaxed some other structures of this formula and put them higher, and DFT didn't calculate them, so one may still be lower."]}, "run_times": {"this_property": ["r²SCAN single point with band energies, 5 runs (4 atoms, 486 k-points): from 11 s (bands at 90 k-points) to 18 s (bands at 525 k-points) on 4 vCPUs (AMD EPYC), summing to 66 s.", "BoltzTraP2, band interpolation and Boltzmann transport, 3 runs (4 atoms, 4 bands): from 7 s (90 irreducible k-points) to 9 s (525 irreducible k-points) on 4 vCPUs (AMD EPYC), summing to 23 s.", "Together these used 5.9 vCPU-minutes."]}}